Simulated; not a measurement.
{"formula": "K3InW2O9", "space_group": "P-3m1", "property": "spin–orbit splittings at the band edges", "method": {"name": "r²SCAN with spin–orbit coupling", "program": "dft", "known_error": "In our tests on 11 semiconductors with no atom heavier than tellurium, r²SCAN's split-off energies were typically 5% under the measured ones (in Carrier and Wei, arXiv:cond-mat/0403409), while its gaps are usually too narrow, and its spin splittings have had only one test against measurement (Sakano et al., arXiv:1205.3005)."}, "notes": ["The bands, and so the gap, were made self-consistent with spin–orbit coupling, with no atom moved.", "The crystal has an inversion, which with time reversal keeps every level twofold, so no band's spins are split.", "The remaining notes are on the crystal's structure and ground state.", "The gap in r²SCAN is typically 20 to 30% too narrow, by our tests.", "With spin–orbit coupling a gap in r²SCAN is usually too narrow, so it needn't be nearer the real one than the gap without."], "structure": {"cell": {"a": 5.657, "c": 6.966}, "sites": [["K", "1a", 0, 0, 0], ["K", "2d", "1/3", "2/3", 0.332], ["In", "1b", 0, 0, 0.5], ["W", "2d", "1/3", "2/3", 0.8303], ["O", "3e", 0.5, 0, 0], ["O", "6i", 0.1757, 0.8243, 0.6836]], "relaxed_in": "r²SCAN", "starting_structure": "a calculated one from the Alexandria database"}, "values": {"r²SCAN_gap_without_the_coupling_eV": 2.67, "r²SCAN_gap_with_the_coupling_eV": 2.56, "valence_top_at": "A", "conduction_bottom_at": "Γ", "valence_spin_splitting_meV": 0, "valence_spin_splitting_coefficient_α_eV_Å": 0, "conduction_split_off_energy_eV": 0.45, "conduction_spin_splitting_meV": 0, "conduction_spin_splitting_coefficient_α_eV_Å": 0}, "ground_state": {"method": "r²SCAN", "program": "dft", "energy_above_hull_meV_per_atom": 25, "magnetic_order": "none"}, "notes_on_the_results": {"notes": ["Without the coupling, the valence edge at A has three levels within 8.1 meV. With it, the second pair of levels there lies 5.7 meV lower than the first, and the third 23 meV lower. The closest fit to one threefold level has a split-off energy of 19 meV. That doesn't count as a value, since unrelated levels can fit so small an energy by chance.", "Without the coupling, the conduction edge at Γ has three levels within 251 meV. With it, the second pair of levels there lies 238 meV higher than the first, and the third 608 meV higher. That fits one threefold level which the crystal field has split, with a split-off energy of 450 meV, though the levels' orbitals weren't examined."]}, "run_times": {"this_property": ["r²SCAN+SOC single point with band energies (15 atoms, 4×4×4 k-mesh, with a search for the band edges over many further k-points): 12 s on 16 vCPUs (Intel Xeon)."]}}